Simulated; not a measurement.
{"formula": "Y0.125Ca0.875TiO3", "space_group": "Pnma", "property": "random alloy", "of": {"alloy": "Y1-xCaxTiO3", "x": 0.875}, "method": {"name": "r²SCAN+U (U = 1.4 eV on Ti) on a special quasirandom cell of 80 atoms, at 0 K and without the entropy of mixing", "program": "The DFT code, and icet 4.0 for the arrangement", "known_error": "We have no test on such alloys, and in our tests on eight alloys of two metals, the mixing energy missed the measured or fitted one by 17 meV per atom on average, and by 48 in Cu–Au."}, "notes": ["In our tests two codes' mixing energies differed by up to 1.3 meV per atom, which here would be 0.06 eV in the interaction parameter.", "r²SCAN+U can choose the wrong magnetic order for an end member, or give one to a crystal that really has none.", "The cell holds only 2 Y atoms, so it is a rough stand-in for a random alloy.", "The distances are means over each shared site's 8 nearest atoms.", "The formation energy is relative to fcc Ca, hcp Y (ferromagnetic in r²SCAN, unlike the real metal; the moments lower that metal by about 40 meV per Y atom), Ti's fitted energy and O₂'s fitted energy."], "caution": "Some of these results are doubtful; see the notes after them.", "structure": {"cell": {"a": 5.474, "b": 7.64, "c": 5.359}, "sites": [[{"Y": 0.125, "Ca": 0.875}, "4c", 0.0465, 0.25, 0.4904], ["Ti", "4a", 0, 0, 0], ["O", "4c", 0.4778, 0.25, 0.5811], ["O", "8d", 0.2071, 0.5426, 0.7058]], "relaxed_in": "r²SCAN+U", "starting_structure": "one between the relaxed YTiO3 and CaTiO3, both begun in the structure of YTiO3, which is a measured one from the Crystallography Open Database"}, "values": {"mixing_energy_meV_per_atom": -3.7, "interaction_parameter_eV_per_shared_site": -0.171, "formation_energy_eV_per_atom": -3.476, "net_spin_moment_μB_per_atom": 0.02, "mean_sizes_of_spin_moments_in_atomic_spheres_μB": {"Ti": 0.1}, "density_g_per_cm3": 4.21, "volume_Å3_per_atom": 11.21, "volume_above_vegards_law_percent": -0.2, "mean_nearest_neighbour_distances_Å": {"Y–O": 2.43, "Ca–O": 2.5}}, "ground_state": {"method": "r²SCAN+U", "program": "dft", "energy_above_hull_meV_per_atom": 0}, "notes_on_the_results": {"notes": ["The cell has no gap in r²SCAN+U, so HSE06 wasn't run.", "The mixing energy takes the end members on the cell's own k-points, and would be −3.7 meV per atom with them on their usual meshes. In our tests on small cells of metals, the k-points left errors of up to 4 meV per atom in the mixing energy.", "The cell's spins were started in the ferromagnetic order that was found for YTiO3, with its ions' orbitals filled as in the end members. No other start was tried, so a lower state may exist, and a real alloy's spins may be disordered. The mixing energy is taken from each end member's own lowest state, which for CaTiO3 has no moments.", "The cell comes out as a metal with its U, which suits insulators: a U favours moments, and an order of charges or orbitals that would open a gap can be missed.", "A U can give moments to a compound with one d electron that really has none, as it does the metal SrVO₃, and VO₂, whose ions really pair. An end member here has similarly small moments, so the alloy's values may share that doubt.", "The structure is the supercell's average, in YTiO3's symmetry, and the atoms lie up to 0.08 Å from its sites. A learned potential took the relaxation's first steps, and DFT finished it."]}, "run_times": {"this_property": ["r²SCAN+U single point, 13 runs (spin-polarised): from 8 s (20 atoms, 36 k-points) to 36 s (20 atoms, 180 k-points) on 16 vCPUs, summing to 4.3 min.", "r²SCAN+U single point, 18 runs: from 7 s (20 atoms, 24 k-points, spin-polarised, light settings) to 7.1 min (40 atoms, 100 k-points, spin-polarised) on 4 vCPUs, summing to 15 min.", "r²SCAN+U search for the lowest filling of the orbitals, 2 runs (20 atoms, 18 k-points, spin-polarised, light settings): 13 to 68 s each on 4 vCPUs (Intel Xeon 6975P-C).", "r²SCAN+U relaxation (20 atoms, 90 k-points, spin-polarised, 8 steps): 5 s on one H100 GPU.", "r²SCAN+U single point with band energies, 2 runs (20 atoms, 200 k-points, spin-polarised): 33 s (bands at 15 k-points) and 73 s (bands at 72 k-points) on 4 vCPUs.", "r²SCAN+U single point with band energies (20 atoms, 200 k-points, bands at 10 k-points, spin-polarised): 16 s on 16 vCPUs (Intel Xeon).", "The learned potential PET-MAD, first guess at the structure, which DFT may not use (20 atoms): 15 s on 4 vCPUs (AMD EPYC).", "r²SCAN+U single point, 3 runs (20 atoms): from 17 s (36 k-points, spin-polarised) to 19 s (200 k-points) on 4 vCPUs (AMD EPYC), summing to 55 s.", "r²SCAN+U single point, 4 runs: from 16 s (20 atoms, 500 k-points) to 11 min (80 atoms, 5×5×5 k-mesh, spin-polarised) on 16 vCPUs (AMD EPYC), summing to 17 min.", "r²SCAN+U relaxation, 2 runs (20 atoms, 36 k-points, 5 steps): 18 to 19 s each on 4 vCPUs (AMD EPYC).", "r²SCAN+U relaxation, 2 runs (80 atoms, 3×3×3 k-mesh, spin-polarised, 5 steps): 6.2 to 8.5 min each on 16 vCPUs (AMD EPYC).", "r²SCAN+U single point with band energies, 2 runs (20 atoms, 200 k-points): 12 s (bands at 36 k-points) and 18 s (bands at 72 k-points) on 16 vCPUs (AMD EPYC).", "The learned potential PET-OMat, relaxations of the shaken end members, with the choice of their supercell (80 atoms): 62 s on 4 vCPUs (AMD EPYC).", "icet and the learned potential PET-OMat, search for a special quasirandom structure, and its relaxation to start DFT from (80 atoms): 41 s on 4 vCPUs (AMD EPYC).", "Together these used 11 vCPU-hours and 5 s of an H100.", "Its runs, timed or not, include those on its pure end members."]}}